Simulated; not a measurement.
{"material": "amorphous SiO₂/largely crystalline HfO₂ with an oxide layer of 75% Mo and 25% P", "family": "dipole layers between amorphous silica and largely crystalline hafnia", "design": {"dopant": "Mo", "codopant": "P", "share": 25}, "added_cations_1e14_per_cm2": {"Mo": 5.44, "P": 1.81}, "method": "Learned potentials made this structure. NEP89 quenched the two films, and PET-MAD relaxed them, and then, with every mass set to 25 u, melted the middle of the stack at 5000 K, held it at 3200 K for 4.5 ps, cooled it to 1400 K in 9 ps and then to 100 K, and relaxed it. r²SCAN at 500 eV (PAW, Γ point, dipole correction) then relaxed it for up to 12 steps, towards 0.12 eV/Å. Atoms tagged 0 stayed where the potentials put them, and those tagged 2 moved as one body. The undoped stacks' and crystalline oxides' values were calculated beforehand in the DFT code, with the same PAW files. A threshold shift is the vacuum step of a blank, which is the same stack with a layer of HfO₂, less this stack's. In trials with P alone, no chain of bonds joined the silica to the hafnia in 3 of 16 cells. The shift of such a cell is that of two separate faces with the oxide between them, and not of a bonded gate stack.", "check_against_measurements": "This method missed its check: for six elements, differences between mean shifts were 0.32 V off, where 0.25 was allowed and predicting no change gives 0.44. That supports a large change's direction, and not its size. The other quantities are unchecked. No measured shift was compared for Mo. No measured shift was compared for P.", "limits": "There is no silicon channel, gate metal or fixed charge, and the layer was put at the interface by hand. The potentials have no explicit long-range electrostatics. PET-MAD's energies favour large dipoles more than r²SCAN's do, so it probably exaggerates differences between layers. The slab's free faces can set its gap. The melt's height is fixed by an assumed volume for each oxide, which the added thickness mostly repeats.", "note": "This is one small glass. Its step scatters from glass to glass by 0.6 to 1.2 V, depending on the layer, so only the mean of many is a prediction. A state's shares are as the DFT code divides it among the atoms, and another division would give other shares.", "zero_of_the_shifts": "The blank only adds HfO₂ to HfO₂, which should shift nothing, yet its vacuum step lies 0.26 ± 0.05 V from that of the stack with no layer, for an unknown cause. So the zero of these shifts is unsure by about that much, and those from the blank were mostly more negative than the measured ones. This layer's mean shift is negative from the blank and positive from the stack with no layer, so the calculation doesn't show which way it moves a threshold.", "r2SCAN": {"vacuum_step_hafnia_less_silica_eV": 1.696, "slab_gap_eV": 1.646, "highest_filled_state_shares": {"O": 0.96, "Si": 0.0, "Hf": 0.04, "Mo": 0.0, "P": 0.0}, "lowest_empty_state_shares": {"O": 0.43, "Si": 0.01, "Hf": 0.01, "Mo": 0.55, "P": 0.01}, "threshold_shift_V": -3.216, "largest_force_left_eV_per_angstrom": 0.088, "dopants": {"Mo": {"effective_coordination_number": 3.88, "oxygen_bond_angstrom": 1.782, "share_of_its_oxygens_on_Si": 0.11, "share_of_its_oxygens_on_Hf": 0.63}, "P": {"effective_coordination_number": 3.81, "oxygen_bond_angstrom": 1.533, "share_of_its_oxygens_on_Si": 0.38, "share_of_its_oxygens_on_Hf": 0.25}}, "Si_O_Si_bridges": 44, "oxygens_on_one_Si": 8, "O_O_bonds": 0}, "structure_from_the_learned_potentials": {"cell_angstrom": [10.5, 10.5, 31.0], "elements": "O Si O Si O O O Si O O Si Si O O Si Si O Si O Si O O O O O O Si O O Si Si O Si O O O O O O O O O Si O Si Si Si Si O O O O O O O O Si Si O O O O Si Si O O Si O O O O Si O O Hf O Hf O O O O O O O Hf Hf O Hf O O O O O O O O O O O Hf O Hf O O O Hf Hf O Hf O Hf O O O O Hf O O O O O Hf Hf Hf O Hf O Hf O O O O O Hf Hf O Hf Hf Hf O Hf O Hf O O O Mo O O O O Mo O Mo Mo O Mo O O P O O O Mo O O O O O O O O O O P", "tags": "1001101011100111000101100011100111001000000110010111100010001011001111101211211111111112221221112222222121112221222121212221111122212112222111221111111111111111111111111111111", "positions_angstrom": [[3.017, 1.497, 12.098], [8.084, 5.656, 6.72], [2.458, 1.23, 7.916], [1.231, 4.107, 13.234], [4.067, 6.221, 10.041], [4.621, 7.228, 5.625], [2.367, 3.002, 10.0], [8.967, 0.831, 7.304], [3.946, 4.525, 11.74], [5.761, 8.285, 10.64], [1.776, 2.091, 11.21], [7.81, 8.662, 6.921], [7.625, 8.585, 8.554], [8.241, 6.913, 10.695], [3.031, 5.953, 11.442], [6.114, 8.762, 9.181], [8.011, 5.58, 8.348], [2.859, 3.557, 5.887], [8.404, 7.239, 6.393], [8.034, 5.633, 11.735], [5.014, 1.647, 7.362], [2.104, 4.989, 16.79], [0.003, 4.515, 14.204], [6.356, 9.006, 6.289], [0.539, 3.223, 8.084], [4.599, 8.04, 8.088], [6.396, 1.472, 11.417], [8.993, 4.694, 10.72], [6.498, 5.16, 11.7], [5.016, 5.669, 6.039], [3.93, 6.607, 8.514], [7.955, 1.078, 11.667], [1.264, 7.372, 9.391], [8.39, 2.596, 17.625], [9.648, 1.973, 6.355], [4.716, 5.544, 7.617], [1.132, 0.833, 10.46], [10.43, 6.488, 9.072], [6.643, 5.344, 5.955], [5.637, 10.237, 8.878], [2.336, 6.854, 8.272], [2.965, 3.714, 7.498], [6.07, 1.26, 8.51], [5.552, 0.113, 11.794], [5.347, 4.3, 12.445], [10.417, 3.417, 6.566], [4.815, 8.59, 6.559], [8.722, 10.21, 12.173], [9.85, 0.458, 8.598], [9.749, 9.762, 11.027], [7.628, 9.041, 12.281], [0.812, 2.872, 12.218], [1.901, 7.087, 10.812], [3.967, 4.629, 5.292], [7.546, 1.38, 7.862], [0.984, 8.976, 9.164], [6.064, 9.086, 12.058], [3.644, 0.997, 6.774], [3.87, 9.921, 6.344], [9.304, 4.615, 6.335], [5.864, 2.662, 12.347], [1.226, 3.705, 5.583], [9.008, 5.927, 9.61], [8.911, 4.72, 14.401], [8.76, 9.914, 6.516], [3.258, 1.998, 5.527], [0.176, 10.235, 9.786], [3.144, 9.254, 13.245], [6.071, 2.009, 9.919], [2.275, 3.483, 14.332], [9.346, 10.259, 13.682], [2.073, 2.758, 8.45], [1.214, 2.899, 22.015], [3.244, 9.182, 23.886], [6.313, 2.629, 14.61], [8.598, 7.963, 21.862], [1.492, 8.067, 24.172], [2.005, 3.4, 19.108], [1.648, 8.078, 22.022], [6.966, 2.175, 19.95], [3.842, 7.211, 19.738], [6.46, 8.555, 19.525], [5.76, 8.354, 17.077], [5.176, 0.016, 21.72], [3.195, 0.158, 21.764], [3.096, 6.782, 21.474], [6.874, 4.651, 18.48], [10.242, 0.154, 25.275], [8.491, 4.252, 25.701], [4.99, 4.251, 25.708], [2.807, 8.638, 17.572], [8.494, 1.446, 25.65], [1.494, 9.506, 25.698], [4.873, 7.77, 22.077], [3.13, 2.334, 16.867], [4.754, 2.834, 18.929], [10.241, 9.182, 23.885], [8.491, 9.504, 25.7], [4.992, 6.695, 25.651], [3.243, 5.402, 25.277], [10.239, 1.405, 23.69], [3.244, 0.151, 25.277], [1.489, 6.696, 25.644], [6.579, 5.609, 20.876], [1.488, 1.447, 25.647], [10.03, 1.58, 21.523], [6.717, 7.453, 21.274], [8.33, 7.434, 17.963], [6.742, 0.152, 25.277], [3.244, 3.932, 23.886], [8.49, 2.816, 24.175], [0.989, 0.043, 21.619], [6.738, 3.933, 23.887], [3.244, 1.405, 23.695], [4.992, 9.503, 25.704], [9.929, 1.133, 18.021], [6.737, 6.656, 23.695], [8.097, 3.369, 14.157], [6.74, 9.184, 23.885], [8.691, 0.054, 21.429], [10.242, 6.654, 23.69], [8.491, 8.067, 24.174], [6.74, 5.401, 25.279], [10.302, 8.962, 21.084], [5.466, 2.75, 22.017], [3.224, 1.404, 18.752], [9.625, 4.925, 18.684], [4.456, 8.776, 18.747], [1.495, 4.254, 25.7], [3.243, 6.655, 23.693], [4.995, 1.446, 25.653], [0.179, 8.458, 16.856], [8.493, 6.693, 25.644], [5.75, 3.859, 20.418], [6.857, 1.118, 21.673], [10.243, 3.93, 23.885], [4.992, 8.065, 24.176], [1.494, 2.816, 24.173], [10.243, 5.402, 25.274], [5.394, 4.34, 14.039], [6.332, 1.768, 18.067], [9.564, 0.631, 15.972], [4.991, 2.815, 24.177], [6.74, 1.407, 23.693], [1.477, 5.415, 21.037], [8.102, 9.136, 15.727], [1.907, 3.428, 16.202], [3.692, 7.511, 15.041], [3.115, 1.869, 20.775], [3.846, 4.663, 21.025], [1.43, 0.457, 17.97], [3.187, 0.568, 13.68], [10.059, 9.874, 19.205], [2.2, 3.825, 20.764], [7.396, 8.783, 17.571], [8.62, 5.201, 15.941], [8.4, 4.427, 17.66], [7.317, 0.759, 14.702], [0.85, 7.871, 19.578], [3.961, 7.927, 13.684], [3.194, 9.988, 19.855], [8.412, 2.586, 22.128], [8.513, 5.832, 13.256], [1.118, 8.963, 18.149], [5.44, 8.449, 13.394], [10.165, 2.14, 19.669], [6.051, 2.835, 16.463], [1.876, 0.766, 14.697], [3.789, 6.959, 12.524], [1.75, 5.303, 12.334], [4.879, 0.344, 18.116], [7.759, 0.088, 17.996], [4.61, 1.162, 14.47], [0.371, 2.797, 16.82], [8.571, 10.473, 15.067]]}, "structure_after_r2SCAN": {"cell_angstrom": [10.5, 10.5, 31.0], "elements": "O Si O Si O O O Si O O Si Si O O Si Si O Si O Si O O O O O O Si O O Si Si O Si O O O O O O O O O Si O Si Si Si Si O O O O O O O O Si Si O O O O Si Si O O Si O O O O Si O O Hf O Hf O O O O O O O Hf Hf O Hf O O O O O O O O O O O Hf O Hf O O O Hf Hf O Hf O Hf O O O O Hf O O O O O Hf Hf Hf O Hf O Hf O O O O O Hf Hf O Hf Hf Hf O Hf O Hf O O O Mo O O O O Mo O Mo Mo O Mo O O P O O O Mo O O O O O O O O O O P", "tags": "1001101011100111000101100011100111001000000110010111100010001011001111101211211111111112221221112222222121112221222121212221111122212112222111221111111111111111111111111111111", "positions_angstrom": [[3.084, 1.45, 12.112], [8.084, 5.656, 6.72], [2.458, 1.23, 7.916], [1.323, 4.126, 13.149], [4.119, 6.319, 10.05], [4.621, 7.228, 5.625], [2.434, 2.994, 9.987], [8.967, 0.831, 7.304], [4.035, 4.66, 11.754], [5.872, 8.379, 10.719], [1.873, 2.06, 11.207], [7.81, 8.662, 6.921], [7.625, 8.585, 8.554], [8.262, 6.997, 10.645], [3.082, 6.056, 11.465], [6.151, 8.792, 9.238], [8.011, 5.58, 8.348], [2.859, 3.557, 5.887], [8.404, 7.239, 6.393], [8.096, 5.773, 11.767], [5.014, 1.647, 7.362], [2.477, 5.477, 16.451], [0.129, 4.579, 14.11], [6.356, 9.006, 6.289], [0.539, 3.223, 8.084], [4.599, 8.04, 8.088], [6.45, 1.575, 11.442], [8.976, 4.759, 10.744], [6.558, 5.349, 11.852], [5.016, 5.669, 6.039], [3.93, 6.607, 8.514], [8.018, 1.195, 11.631], [1.264, 7.382, 9.394], [8.926, 3.222, 17.682], [9.648, 1.973, 6.355], [4.716, 5.544, 7.617], [1.227, 0.842, 10.386], [10.43, 6.488, 9.072], [6.643, 5.344, 5.955], [5.637, 10.237, 8.878], [2.336, 6.854, 8.272], [2.965, 3.714, 7.498], [6.07, 1.26, 8.51], [5.642, 0.205, 11.877], [5.406, 4.408, 12.505], [10.417, 3.417, 6.566], [4.815, 8.59, 6.559], [8.828, 10.39, 12.235], [9.85, 0.458, 8.598], [9.804, 9.865, 11.061], [7.751, 9.202, 12.402], [0.891, 2.852, 12.185], [1.945, 7.168, 10.795], [3.967, 4.629, 5.292], [7.546, 1.38, 7.862], [0.984, 8.976, 9.164], [6.191, 9.188, 12.136], [3.644, 0.997, 6.774], [3.87, 9.921, 6.344], [9.304, 4.615, 6.335], [5.97, 2.812, 12.325], [1.226, 3.705, 5.583], [9.002, 5.952, 9.611], [9.09, 4.995, 14.349], [8.76, 9.914, 6.516], [3.258, 1.998, 5.527], [0.208, 10.258, 9.788], [3.314, 9.371, 13.532], [6.069, 2.016, 9.914], [2.466, 3.598, 14.186], [9.554, 10.597, 13.672], [2.073, 2.758, 8.45], [1.835, 3.703, 22.038], [3.921, 10.01, 23.941], [6.487, 2.866, 14.716], [9.258, 8.728, 21.948], [2.168, 8.896, 24.227], [2.61, 4.112, 19.1], [2.334, 8.865, 22.084], [7.576, 2.878, 20.026], [4.448, 7.9, 19.826], [7.108, 9.222, 19.646], [6.312, 8.963, 17.228], [5.817, 0.792, 21.777], [3.839, 0.927, 21.852], [3.728, 7.5, 21.569], [7.421, 5.297, 18.535], [10.919, 0.983, 25.329], [9.168, 5.08, 25.756], [5.667, 5.08, 25.763], [3.436, 9.322, 17.639], [9.17, 2.274, 25.704], [2.171, 10.334, 25.753], [5.533, 8.528, 22.131], [3.679, 2.922, 16.842], [5.352, 3.49, 18.975], [10.918, 10.01, 23.94], [9.167, 10.332, 25.755], [5.668, 7.523, 25.706], [3.92, 6.23, 25.332], [10.916, 2.233, 23.745], [3.921, 0.979, 25.332], [2.166, 7.524, 25.698], [7.234, 6.289, 20.974], [2.165, 2.276, 25.702], [10.676, 2.361, 21.566], [7.387, 8.097, 21.473], [8.911, 7.981, 18.004], [7.419, 0.981, 25.332], [3.921, 4.76, 23.941], [9.167, 3.645, 24.23], [1.63, 0.821, 21.673], [7.415, 4.761, 23.942], [3.92, 2.233, 23.75], [5.669, 10.331, 25.759], [10.444, 1.714, 18.059], [7.413, 7.484, 23.75], [8.143, 3.739, 14.076], [7.416, 10.012, 23.94], [9.343, 0.829, 21.537], [10.918, 7.482, 23.745], [9.167, 8.896, 24.229], [7.417, 6.229, 25.334], [10.965, 9.707, 21.184], [6.116, 3.523, 22.093], [3.796, 2.106, 18.816], [10.212, 5.566, 18.54], [5.034, 9.471, 18.861], [2.171, 5.082, 25.755], [3.92, 7.483, 23.748], [5.672, 2.274, 25.708], [0.782, 9.164, 16.941], [9.17, 7.521, 25.699], [6.359, 4.568, 20.469], [7.525, 1.864, 21.768], [10.92, 4.758, 23.94], [5.669, 8.893, 24.23], [2.17, 3.644, 24.228], [10.92, 6.23, 25.328], [5.356, 4.422, 14.091], [6.918, 2.38, 18.192], [9.85, 1.288, 15.881], [5.668, 3.643, 24.232], [7.417, 2.235, 23.748], [2.13, 6.174, 21.046], [8.589, 9.631, 15.881], [2.368, 3.848, 16.089], [3.956, 7.46, 15.121], [3.719, 2.623, 20.823], [4.479, 5.376, 21.059], [1.994, 1.099, 18.043], [3.341, 0.712, 13.808], [10.64, 10.517, 19.29], [2.825, 4.57, 20.757], [7.934, 9.347, 17.821], [8.944, 5.614, 15.838], [8.902, 5.037, 17.646], [7.547, 1.067, 14.713], [1.482, 8.57, 19.675], [4.088, 7.978, 13.783], [3.794, 10.721, 19.943], [9.079, 3.384, 22.171], [8.739, 6.11, 13.189], [1.743, 9.638, 18.236], [5.559, 8.441, 13.394], [10.725, 2.765, 19.647], [6.59, 3.322, 16.512], [2.058, 0.98, 14.835], [3.716, 7.123, 12.572], [1.772, 5.298, 12.174], [5.449, 1.008, 18.19], [8.348, 0.693, 18.099], [4.775, 1.369, 14.526], [0.881, 3.261, 16.811], [8.888, 10.928, 15.121]]}, "run_times": ["melt and quench of 2 cells with the learned potential PET-MAD, 64 runs (175 atoms): 2,249 to 5,786 s each on 4 vCPUs (AMD EPYC, Intel Xeon).", "r²SCAN relaxation, 127 runs (175 atoms): 171 to 1,363 s each on 16 vCPUs (AMD EPYC, Intel Xeon).", "HSE06 single point, 3 runs (175 atoms): 626 to 751 s each on 16 vCPUs (AMD EPYC).", "r²SCAN relaxation (175 atoms): 1,046 s on 16 vCPUs (Intel Xeon)."]}